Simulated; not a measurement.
{"formula": "Zr2InN", "space_group": "P6_3/mmc", "property": "orbital make-up of the electronic states", "method": {"name": "r²SCAN, with Löwdin's projections of the states", "program": "our DFT code", "known_error": "In our tests on 61 crystals, our DFT code and VASP agreed within 0.05 eV on a centre and 1 point on a share nine times in ten, but another choice of orbitals often changes a share by 10 to 60% of itself, and typically moves a centre by 0.1 eV, or by 0.3 for an early metal's d and 0.7 for a metal's p."}, "notes": ["Our DFT code projects the states on free atoms' orbitals, made orthogonal by Löwdin's method, and our own script averages over energy, so counts and shares are approximate.", "A shell's centre is the mean energy of the middle 80% of its filled states, over all its element's atoms, and its marks are the means around their 10% and 90% points. Its count includes its share of the bonds, so a formally empty shell has one too.", "What a shell has below the lowest energy that is counted, as in the 2s bands of N, O and F, is left out, so its count can be short.", "Energies are from the Fermi level, and states are counted down to −12 eV, or −17 for In 5s. A shell may have gaps between its marks, so its centre is a mean and needn't be a level. Weight in a distant band can pull a mark far out, and the centre too.", "Densities of states are of both spins, and are converged to about 5%, except beside narrow peaks and in dips. Those at the Fermi level are averaged over about 0.1 eV, so beside a steep edge they take in its tail.", "The rest of the states lies in shells that aren't named, such as most elements' outer s, or in no orbital, as between the atoms. Most metals' empty p shells aren't projected on, so their neighbours' counts and shares take in part of that weight.", "These states are calculated without spin–orbit coupling, which would split In 5p."], "structure": {"cell": {"a": 3.29, "c": 14.915}, "sites": [["Zr", "4f", "1/3", "2/3", 0.5839], ["In", "2c", "1/3", "2/3", 0.25], ["N", "2a", 0, 0, 0]], "relaxed_in": "r²SCAN", "starting_structure": "a calculated one from the Materials Project"}, "values": {"filled_shells": {"Zr 4d": {"electrons_per_atom": 2.8, "centre_eV": -2.76, "lower_mark_eV": -5.9, "upper_mark_eV": -0.5}, "In 5s": {"electrons_per_atom": 1.1, "centre_eV": -5.69, "lower_mark_eV": -8.3, "upper_mark_eV": -2.7}, "In 5p": {"electrons_per_atom": 2.2, "centre_eV": -2.75, "lower_mark_eV": -6.7, "upper_mark_eV": -1.1}, "N 2p": {"electrons_per_atom": 4.0, "centre_eV": -5.41, "lower_mark_eV": -6.3, "upper_mark_eV": -4.5}}, "states_at_the_fermi_level_per_eV_per_atom": 0.4, "mean_states_per_eV_per_atom_in_ranges_from_the_fermi_level": {"−1.5 to 0 eV": 0.41, "−0.3 to 0 eV": 0.39, "0 to 0.3 eV": 0.4, "0 to 1.5 eV": 0.5}, "shares_at_the_fermi_level_percent": {"Zr 4d": 80, "In 5p": 11, "N 2p": 3, "In 5s": 1, "the rest": 5}, "states_at_the_fermi_level_per_eV_per_atom_of_its_element": {"Zr 4d": 0.65, "In 5s": 0.012, "In 5p": 0.17, "N 2p": 0.055}}, "ground_state": {"method": "r²SCAN", "program": "our DFT code", "energy_above_hull_meV_per_atom": 0, "magnetic_order": "none"}, "notes_on_the_results": {"notes": ["Within 1.5 eV of the Fermi level the density of states, per eV and atom and averaged over about 0.1 eV, is highest (0.87) at the lower end of that range. Within 1.5 eV of the Fermi level it is lowest (0.24) at −0.75 eV."]}, "run_times": {"this_property": ["Our DFT code, r²SCAN single point with density of states (8 atoms, 432 k-points, 2,645-point k-mesh for the density of states): 17 s on 4 vCPUs (AMD EPYC)."]}}